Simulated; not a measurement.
{"material": "Re(0001) on Al-ended Ti₂AlC(0001) (211 MAX structure)", "family": "metal films on ceramics with which they would react", "design": {"metal": "Re(0001)", "substrate": "Ti2AlC(0001):Al"}, "interface": "Re(0001) on Al-ended Ti₂AlC(0001) (211 MAX structure)", "metal_structure": "hcp", "model": "A clean film on a clean face, at 0 K. It is strained to a common cell with at least six of its atoms to a layer, and never to a smaller one or a multiple of that, even where the two lattices match, so it usually meets the face at many different sites. The work of adhesion is the work to part them, or twice the metal's surface energy if that is less. The contact angle follows from it by the Young–Dupré equation.", "method": "r²SCAN+rVV10 with PAW at 450 eV, in the DFT code. The learned potential PET-MAD searched for the face's reconstruction and the film's placing, and DFT relaxed the lowest that it found, with the ceramic's lower half held and the film's outer layers rigid. There is no dipole correction. Each material's crystal and surface energy, and an insulator's band edges, were calculated once beforehand, and aren't among this design's timed runs.", "check_against_measurements": {"summary": "This method failed its check. On 45 pairs that would react, changes in the work of adhesion were 1.3 J/m² from those of liquid drops, mostly read at second hand, where 0.45 was allowed and predicting none gives 0.94. Under half of the large changes had the right sign. The drops' works were divided by 0.78, for temperature. A real drop lies on the products of its reaction, while this film lies on the unreacted crystal. The angle was not scored, and the height and any barrier are unchecked.", "properties": {}}, "warnings": ["This face's ending names its highest atoms, or an ionic crystal's highest cation, which needn't make up its whole outer plane."], "work_of_adhesion_J_per_m2": 4.06, "work_to_part_J_per_m2": 4.06, "work_to_part_before_sides_relax_J_per_m2": 4.36, "work_to_part_by_PET_MAD_J_per_m2": 4.05, "given_back_as_sides_relax_J_per_m2": {"film": 0.04, "ceramic": 0.27}, "contact_angle_degrees": 75, "metal_surface_energy_J_per_m2": 3.21, "ceramic_surface_energy_mean_of_both_faces_J_per_m2": 2.33, "first_layer_above_highest_ceramic_atom_angstrom": 2.17, "first_layer_to_nearest_ceramic_atom": {"Re–Al": {"least_angstrom": 2.62, "mean_angstrom": 2.66, "film_atoms": 9, "film_atoms_near_the_least": 9, "near_means_within_angstrom": 0.35}, "Re–Ti": {"least_angstrom": 4.55, "mean_angstrom": 4.63, "film_atoms": 9, "film_atoms_near_the_least": 9, "near_means_within_angstrom": 0.35}, "Re–C": {"least_angstrom": 5.67, "mean_angstrom": 5.78, "film_atoms": 9, "film_atoms_near_the_least": 9, "near_means_within_angstrom": 0.35}}, "in_the_top_angstrom_of_a_cell_of_the_bare_face": "1 Al", "area_angstrom2": 56.4, "film_principal_strains": [-0.0229, -0.0229], "angle_as_laid_between_film_shortest_in_plane_bond_and_face_shortest_repeat_degrees": 19.1, "k_mesh": [4, 4, 1], "crystals": ["Ti₂AlC is indexed in P63/mmc, with a = 3.049 Å, c = 13.687 Å, as DFT relaxed it. It started from the Materials Project's entry mp-12990, which PET-MAD relaxed first."], "structure_relaxed_by_PET_MAD": {"cell_angstrom": [[-1.525, 7.923, 0.0], [-7.624, 2.641, 0.0], [0.0, 0.0, 31.416]], "elements": ["Al", "Al", "Al", "Al", "Al", "Al", "Al", "Ti", "Ti", "Ti", "Ti", "Ti", "Ti", "Ti", "C", "C", "C", "C", "C", "C", "C", "Ti", "Ti", "Ti", "Ti", "Ti", "Ti", "Ti", "Al", "Al", "Al", "Al", "Al", "Al", "Al", "Ti", "Ti", "Ti", "Ti", "Ti", "Ti", "Ti", "C", "C", "C", "C", "C", "C", "C", "Ti", "Ti", "Ti", "Ti", "Ti", "Ti", "Ti", "Re", "Re", "Re", "Re", "Re", "Re", "Re", "Re", "Re", "Re", "Re", "Re", "Re", "Re", "Re", "Re", "Re", "Re", "Re", "Re", "Re", "Re", "Re", "Re", "Re", "Re", "Re", "Re", "Re", "Re", "Re", "Re", "Re", "Re", "Re", "Re"], "positions_angstrom": [[-3.381, 3.579, 16.964], [-8.329, 5.835, 16.954], [-0.894, 0.448, 16.952], [-6.047, 4.3, 16.955], [-1.419, 5.858, 16.961], [-6.096, 8.806, 17.028], [-4.365, 6.417, 16.964], [-1.568, 4.381, 14.591], [-6.113, 7.029, 14.68], [-7.627, 4.402, 14.607], [-4.575, 4.447, 14.591], [-7.632, 9.701, 14.679], [-3.035, 1.758, 14.681], [-3.013, 7.018, 14.591], [-7.62, 7.928, 13.517], [-4.584, 7.923, 13.517], [-6.106, 5.297, 13.467], [-3.052, 5.281, 13.438], [-4.574, 2.634, 13.517], [-1.539, 2.628, 13.468], [0.014, -0.005, 13.467], [-3.063, 3.504, 12.326], [-7.628, 6.17, 12.337], [-1.534, 0.872, 12.337], [-6.092, 3.518, 12.337], [-1.507, 6.159, 12.325], [-6.101, 8.802, 12.362], [-4.585, 6.179, 12.325], [-1.525, 4.401, 10.059], [-6.099, 7.042, 10.059], [-7.624, 4.401, 10.059], [-4.574, 4.401, 10.059], [-7.624, 9.683, 10.059], [-3.049, 1.761, 10.059], [-3.049, 7.042, 10.059], [-3.05, 3.52, 7.792], [-7.624, 6.161, 7.792], [-1.525, 0.88, 7.792], [-6.1, 3.52, 7.792], [-1.525, 6.161, 7.792], [-6.1, 8.802, 7.792], [-4.575, 6.161, 7.792], [-7.624, 7.922, 6.618], [-4.575, 7.922, 6.618], [-6.099, 5.281, 6.618], [-3.05, 5.281, 6.618], [-4.575, 2.641, 6.618], [-1.525, 2.641, 6.618], [-1.525, 7.922, 6.618], [-1.525, 4.401, 5.5], [-6.099, 7.042, 5.5], [-7.624, 4.401, 5.5], [-4.575, 4.401, 5.5], [-7.624, 9.683, 5.5], [-3.05, 1.761, 5.5], [-3.05, 7.042, 5.5], [-13.233, 12.903, 19.21], [-10.711, 12.085, 19.232], [-15.802, 13.735, 19.232], [-12.716, 10.275, 19.21], [-10.213, 9.404, 19.138], [-15.248, 11.14, 19.206], [-13.726, 15.506, 19.14], [-11.157, 14.694, 19.141], [-16.212, 16.42, 19.237], [-14.751, 12.608, 21.419], [-12.211, 11.734, 21.421], [-9.68, 10.852, 21.403], [-14.238, 9.972, 21.421], [-11.702, 9.08, 21.403], [-9.166, 8.218, 21.404], [-15.252, 15.24, 21.405], [-12.707, 14.376, 21.403], [-10.169, 13.502, 21.405], [-13.226, 12.907, 23.691], [-10.684, 12.027, 23.691], [-15.767, 13.787, 23.691], [-12.717, 10.266, 23.691], [-10.176, 9.386, 23.691], [-15.258, 11.146, 23.691], [-13.734, 15.548, 23.691], [-11.193, 14.668, 23.691], [-16.275, 16.428, 23.691], [-14.75, 12.614, 25.916], [-12.209, 11.733, 25.916], [-9.668, 10.853, 25.916], [-14.242, 9.973, 25.916], [-11.701, 9.092, 25.916], [-9.16, 8.212, 25.916], [-15.258, 15.254, 25.916], [-12.717, 14.374, 25.916], [-10.176, 13.494, 25.916]]}, "structure_relaxed_by_DFT": {"cell_angstrom": [[-1.525, 7.923, 0.0], [-7.624, 2.641, 0.0], [0.0, 0.0, 31.416]], "elements": ["Al", "Al", "Al", "Al", "Al", "Al", "Al", "Ti", "Ti", "Ti", "Ti", "Ti", "Ti", "Ti", "C", "C", "C", "C", "C", "C", "C", "Ti", "Ti", "Ti", "Ti", "Ti", "Ti", "Ti", "Al", "Al", "Al", "Al", "Al", "Al", "Al", "Ti", "Ti", "Ti", "Ti", "Ti", "Ti", "Ti", "C", "C", "C", "C", "C", "C", "C", "Ti", "Ti", "Ti", "Ti", "Ti", "Ti", "Ti", "Re", "Re", "Re", "Re", "Re", "Re", "Re", "Re", "Re", "Re", "Re", "Re", "Re", "Re", "Re", "Re", "Re", "Re", "Re", "Re", "Re", "Re", "Re", "Re", "Re", "Re", "Re", "Re", "Re", "Re", "Re", "Re", "Re", "Re", "Re", "Re"], "positions_angstrom": [[-3.398, 3.602, 16.892], [-8.378, 5.796, 16.896], [-0.835, 0.416, 16.896], [-6.048, 4.358, 16.896], [-1.434, 5.824, 16.892], [-6.1, 8.8, 16.98], [-4.332, 6.415, 16.893], [-1.576, 4.389, 14.586], [-6.114, 7.021, 14.687], [-7.626, 4.402, 14.598], [-4.563, 4.45, 14.586], [-7.636, 9.704, 14.686], [-3.028, 1.759, 14.686], [-3.016, 7.006, 14.586], [-7.625, 7.93, 13.52], [-4.583, 7.92, 13.52], [-6.104, 5.298, 13.462], [-3.051, 5.282, 13.42], [-4.571, 2.637, 13.52], [-1.539, 2.629, 13.462], [0.014, -0.005, 13.462], [-3.064, 3.501, 12.322], [-7.627, 6.175, 12.339], [-1.536, 0.873, 12.338], [-6.089, 3.517, 12.338], [-1.503, 6.162, 12.322], [-6.101, 8.803, 12.376], [-4.587, 6.183, 12.322], [-1.525, 4.401, 10.059], [-6.099, 7.042, 10.059], [-7.624, 4.401, 10.059], [-4.574, 4.401, 10.059], [-7.624, 9.683, 10.059], [-3.049, 1.761, 10.059], [-3.049, 7.042, 10.059], [-3.05, 3.52, 7.792], [-7.624, 6.161, 7.792], [-1.525, 0.88, 7.792], [-6.1, 3.52, 7.792], [-1.525, 6.161, 7.792], [-6.1, 8.802, 7.792], [-4.575, 6.161, 7.792], [-7.624, 7.922, 6.618], [-4.575, 7.922, 6.618], [-6.099, 5.281, 6.618], [-3.05, 5.281, 6.618], [-4.575, 2.641, 6.618], [-1.525, 2.641, 6.618], [-1.525, 7.922, 6.618], [-1.525, 4.401, 5.5], [-6.099, 7.042, 5.5], [-7.624, 4.401, 5.5], [-4.575, 4.401, 5.5], [-7.624, 9.683, 5.5], [-3.05, 1.761, 5.5], [-3.05, 7.042, 5.5], [-13.218, 12.899, 19.165], [-10.705, 12.076, 19.165], [-15.791, 13.742, 19.165], [-12.722, 10.268, 19.166], [-10.214, 9.407, 19.106], [-15.247, 11.152, 19.164], [-13.725, 15.502, 19.106], [-11.15, 14.695, 19.107], [-16.218, 16.425, 19.166], [-14.743, 12.615, 21.303], [-12.204, 11.73, 21.304], [-9.672, 10.856, 21.29], [-14.241, 9.974, 21.304], [-11.702, 9.082, 21.289], [-9.162, 8.222, 21.288], [-15.252, 15.246, 21.29], [-12.701, 14.374, 21.288], [-10.165, 13.5, 21.29], [-13.223, 12.909, 23.621], [-10.682, 12.029, 23.621], [-15.764, 13.789, 23.621], [-12.714, 10.268, 23.621], [-10.173, 9.388, 23.621], [-15.256, 11.148, 23.621], [-13.731, 15.55, 23.621], [-11.19, 14.669, 23.621], [-16.272, 16.43, 23.621], [-14.747, 12.615, 25.846], [-12.206, 11.735, 25.846], [-9.665, 10.855, 25.846], [-14.239, 9.974, 25.846], [-11.698, 9.094, 25.846], [-9.157, 8.214, 25.846], [-15.256, 15.256, 25.846], [-12.714, 14.376, 25.846], [-10.173, 13.496, 25.846]]}, "notes_on_the_results": {"warnings": ["By PET-MAD's energies of known phases, these two would react, by 0.11 eV an atom. This is their contact before any new phase has grown."]}, "run_times": ["search of a film's placings with PET-MAD (92 atoms): 66 s on 16 vCPUs (Intel Xeon).", "r²SCAN+rVV10 relaxation of a slab, 5 runs (36 to 92 atoms): 23 to 466 s each on 16 vCPUs (AMD EPYC, Intel Xeon)."]}